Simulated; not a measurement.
{"formula": "BaZrV2O8", "space_group": "C2/m", "property": "elastic stiffness", "method": {"name": "r²SCAN, from the stresses under strains of about 1% with the atoms relaxed, at 0 K", "program": "dft", "known_error": "In our tests of r²SCAN on semiconductors and insulators without moments, the bulk modulus was typically 6% from the measured one (167 crystals), and the shear modulus 4%, mostly too high (57)."}, "notes": ["The constants are the independent ones, in Voigt's notation, with x along a and y in the plane of a and b.", "The first three moduli are a polycrystal's, as Hill's means of Reuss's and Voigt's bounds, and they give the sound speeds and the Debye temperature. The hydrostatic bulk modulus is a single crystal's, in the limit of zero pressure. The minimum conductivity is Cahill's estimate of what vibrations alone would carry in the same solid fully disordered, at high temperature, and isn't the crystal's.", "An elastically stable crystal can still have unstable vibrations.", "The remaining notes are on the crystal's structure and ground state.", "In our tests on thirteen oxides of pentavalent V, the gap in r²SCAN was from 13% narrower than the measured one to 30% wider, and more often wider."], "caution": "Some of these results are doubtful; see the notes after them.", "values": {"bulk_modulus_GPa": 49.4, "shear_modulus_GPa": 26.5, "young_modulus_GPa": 67.5, "poisson_ratio": 0.27, "elastically_stable": true, "elastic_constants_GPa": {"C11": 54.2, "C12": 36.4, "C13": 26.2, "C22": 147, "C23": 55.0, "C33": 106, "C44": 37.1, "C55": 21.8, "C66": 25.6, "C15": -15.8, "C25": -11.4, "C35": -4.6, "C46": -8.2}, "density_g_per_cm3": 3.85, "hydrostatic_bulk_modulus_GPa": 38.5, "bulk_modulus_bounds_GPa": [38.5, 60.2], "shear_modulus_bounds_GPa": [23.5, 29.5], "universal_anisotropy_index": 1.8, "bulk_over_shear_modulus": 1.86, "young_moduli_along_x_y_z_GPa": [35.3, 107, 81.4], "linear_compressibilities_along_x_y_z_per_TPa": [20.1, 1.44, 4.43], "longitudinal_sound_speed_km_per_s": 4.69, "transverse_sound_speed_km_per_s": 2.62, "mean_sound_speed_km_per_s": 2.92, "debye_temperature_K": 342, "minimum_lattice_thermal_conductivity_W_per_m_K": 0.85}, "structure": {"cell": {"a": 8.896, "b": 5.722, "c": 7.77, "beta": 92.94}, "sites": [["Ba", "2a", 0, 0, 0], ["Zr", "2c", 0, 0, 0.5], ["V", "4i", 0.3697, 0, 0.7194], ["O", "4i", 0.2276, 0, 0.565], ["O", "4i", 0.3062, 0, 0.9157], ["O", "8j", 0.024, 0.2472, 0.3037]], "relaxed_in": "r²SCAN", "starting_structure": "a calculated one from the Open Quantum Materials Database"}, "ground_state": {"method": "r²SCAN", "program": "dft", "energy_above_hull_meV_per_atom": 0, "magnetic_order": "none"}, "notes_on_the_results": {"notes": ["The crystal is so anisotropic that its polycrystal's bulk modulus, and what follows from that, is only a rough guide."]}, "run_times": {"this_property": ["r²SCAN relaxation in a fixed cell for the elastic constants, 9 runs (12 atoms, 96 k-points): from 7 s (2 steps) to 15 s (5 steps) on 16 vCPUs (AMD EPYC), summing to 1.8 min."]}}